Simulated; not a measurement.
{"formula": "Ba2CuTeO6", "space_group": "C2/m", "property": "relaxed structure and ground state", "method": {"name": "B3LYP", "program": "dft", "in_general": "The crystal is relaxed with density functional theory in a plane-wave PAW code, using B3LYP, a hybrid functional that was fitted to molecules, with a fifth of exact exchange, with spin. DFT starts from a learned potential's guess (PET-MAD or PET-OMat) where that lies near the starting structure, and from the starting structure too where the guess goes far. A few collinear magnetic orders are tried wherever a moment survives, and the relaxation keeps the starting symmetry unless such an order lowers it. All this is at 0 K, for perfectly ordered crystals, without zero-point energy, spin–orbit coupling, a Hubbard U or long-range dispersion forces. Here r²SCAN relaxes each crystal first and searches its magnetic orders. B3LYP then relaxes it again on a coarser k-mesh, and its energy is corrected to the usual mesh by the change that r²SCAN shows between the two. In HSE06, where we tested it, that leaves an error of about 2 meV per atom in an insulator, and up to 20 in a metal. Where both functionals give a crystal no moments and a gap of over 0.15 eV, and r²SCAN shows that the coarser mesh displaces its structure, that is corrected in the same way."}, "structure": {"cell": {"a": 10.808, "b": 5.726, "c": 10.201, "beta": 105.84}, "sites": [["Ba", "4i", 0.1346, 0, 0.3945], ["Ba", "4i", 0.2777, 0, 0.8516], ["Cu", "4i", 0.4165, 0, 0.2118], ["Te", "2a", 0, 0, 0], ["Te", "2d", 0, 0.5, 0.5], ["O", "4i", 0.1521, 0, 0.1487], ["O", "4i", 0.3611, 0, 0.5874], ["O", "8j", 0.0833, 0.2441, 0.9165], ["O", "8j", 0.088, 0.2723, 0.6345]], "relaxed_in": "B3LYP", "starting_structure": "a calculated one from the Open Quantum Materials Database", "before_relaxation": {"space_group": "C2/m", "cell": {"a": 10.242, "b": 5.714, "c": 10.159, "beta": 108.12}, "sites": [["Ba", "4i", 0.1287, 0, 0.3735], ["Ba", "4i", 0.2848, 0, 0.8555], ["Cu", "4i", 0.4066, 0, 0.2169], ["Te", "2a", 0, 0, 0], ["Te", "2d", 0, 0.5, 0.5], ["O", "4i", 0.1859, 0, 0.1251], ["O", "4i", 0.3626, 0, 0.5949], ["O", "8j", 0.0502, 0.2431, 0.8876], ["O", "8j", 0.1046, 0.2678, 0.6326]]}}, "values": {"volume_Å3_per_atom": 15.18, "density_g_per_cm3": 6.14, "formation_energy_eV_per_atom": -1.893, "band_gap_eV": 3.39, "least_direct_gap_eV": 3.53, "magnetic_order": "antiferromagnetic", "net_spin_moment_μB_per_formula_unit": 0.0, "largest_atomic_spin_moment_μB": 0.69}, "notes_on_the_results": {"notes": ["Relaxed Ba₂CuTeO₆: space group C2/m, 20 atoms in the primitive cell, 15.18 Å³ per atom, 6.14 g/cm³", "Neighbours: Ba1 has 8 O at 2.57 to 3.06 Å [2 more O at 3.36 Å]. Ba2 has 9 O at 2.75 to 3.07 Å [2 more O at 3.51 Å]. Cu has 6 O (4 at 1.96 to 2.05 and 2 at 2.70 to 2.75 Å). Te1 and Te2 have 6 O at 1.91 to 1.98 Å [TeO₆ octahedron, angles 84 to 96°]. O1 has 1 Te at 1.91 Å, 3 Ba (1 at 2.57 and 2 at 2.96 Å) and 1 Cu at 2.75 Å. O2 has 1 Te at 1.94 Å, 4 Ba (1 at 2.69, 2 at 2.87 and 1 at 3.07 Å) and 1 Cu at 2.70 Å. O3 has 1 Cu at 1.96 Å, 1 Te at 1.98 Å (Cu–O–Te 154°) and 2 Ba at 2.75 and 2.84 Å. O4 has 1 Te at 1.94 Å, 1 Cu at 2.05 Å (Te–O–Cu 90°) and 3 Ba (1 at 2.81, 1 at 3.01 and 1 at 3.06 Å). The shortest Cu–Te distance is 2.83 Å and Ba–Cu 3.50 Å.", "DFT ends in this structure both from the starting structure and from a learned potential's guess. Those two relaxations were in r²SCAN, from whose result B3LYP went on.", "Formation energy: −1.893 eV per atom, from bcc Ba (space group Im-3m), fcc Cu (space group Fm-3m), trigonal Te (space group P3_121) and O₂ molecules.", "Magnetism: undecided, since B3LYP can't rank its best parallel and opposed orders. The results here are for the one that is antiferromagnetic, with no net moment. Spins are opposed in all of the Cu–Cu pairs at 5.12 Å and in half at 5.60 Å. The moments within atomic spheres, whose radii are about 0.4 of each atom's shortest bond and so grow with it, are Cu ±0.69, O3 ±0.05, O4 ±0.08 μB. r²SCAN searched the magnetic orders from 13 collinear starts, and its best with opposed spins was then relaxed in B3LYP, as were parallel spins. In B3LYP it lies 6.8 meV per Cu below them, give or take 40 on these k-meshes, which is too little to rank them. The order that can't be ranked against this one has a net moment. So that difference isn't given as the energy between orders. In r²SCAN itself, the best order with opposed spins lies 10.1 meV per Cu below parallel spins.", "r²SCAN had relaxed the crystal to 14.23 Å³ per atom.", "Band gap (B3LYP): 3.39 eV, indirect. The least direct gap is 3.53 eV. That is in the zone of the magnetic cell, which is twice as large as the crystal's primitive cell and folds its bands. On this structure r²SCAN's gap is 1.43 eV, and its least direct gap is 1.53 eV."]}, "run_times": {"this_calculation": ["r²SCAN single point, 3 runs (20 atoms): from 9 s (50 k-points, light settings) to 14 s (32 k-points, spin-polarised) on 4 vCPUs (AMD EPYC), summing to 37 s.", "r²SCAN single point, 30 runs (spin-polarised): from 5 s (20 atoms, 50 k-points, light settings) to 76 s (40 atoms, 96 k-points) on 16 vCPUs, summing to 9.7 min.", "r²SCAN relaxation, 3 runs (spin-polarised): from 14 s (20 atoms, 32 k-points, 6 steps) to 2.4 min (40 atoms, 96 k-points, 10 steps) on 16 vCPUs (AMD EPYC), summing to 3.0 min.", "B3LYP single point, 2 runs (40 atoms, 12 k-points, spin-polarised): 33 to 57 s each on 32 vCPUs (AMD EPYC).", "PBEsol+U single point, 4 runs (40 atoms, 6 k-points, spin-polarised): 13 to 15 s each on 4 vCPUs (AMD EPYC), summing to 57 s.", "PBEsol+U search for the lowest filling of the orbitals, 2 runs (40 atoms, 6 k-points, spin-polarised, light settings): 19 to 22 s each on 4 vCPUs (AMD EPYC).", "B3LYP single point, 2 runs (40 atoms, 12 k-points, spin-polarised): 5.4 to 6.5 min each on 32 vCPUs (AMD EPYC).", "B3LYP relaxation, 3 runs (40 atoms, 12 k-points, spin-polarised): from 69 s (2 steps) to 5.2 min (9 steps) on 32 vCPUs, summing to 9.3 min.", "r²SCAN single point with band energies, 3 runs (40 atoms, 72 k-points, spin-polarised): from 52 s (bands at 36 k-points) to 69 s (bands at 15 k-points) on 16 vCPUs, summing to 3.2 min.", "B3LYP single point with band energies (40 atoms, 12 k-points, bands at 1 k-point, spin-polarised): 1.9 min on 32 vCPUs (Intel Xeon).", "Together these used 17 vCPU-hours."]}}